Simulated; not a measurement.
{"what": "The passage of one Bi atom through monolayer 1H-WSe₂ with no defect.", "series": ["Metals through monolayer 1H-WSe₂ with no defect (the metal changes)", "Bi through openings in monolayer 1H-WSe₂ (the opening changes)", "Bi through sheets with no defect (the sheet changes)"], "method": "Plane-wave PAW DFT in our DFT code, with a smooth cutoff about 450 eV, Gaussian smearing of 0.01 eV, a dipole correction and a search for lower electronic states at each minimum and top. Structures, and every value that names no other method, are from r²SCAN+rVV10 on Γ alone, at its own lattice constant. The values of HSE06+rVV10, rev-vdW-DF2, RPBE are single points at those structures, and not their own minima or saddles. HSE06's rVV10 has our DFT code's own fitted damping. RPBE has no dispersion. Each value under energies includes the change that r²SCAN+rVV10 gave on a Γ-centred 3×3 k-mesh. The periodic cell is neutral, with one guest, and the sheet free-standing, with no substrate, metal film or field. Energies are static, with no zero-point or thermal terms, and with collinear spin and no spin–orbit coupling.", "search": "The learned potential PET-MAD-S 1.6 proposed the structures: it dropped the atom on up to ten spots of each face (or of one, where they're alike) and put it at 16 random places in the sheet, all within 2.5 Å of the cell's middle, and relaxed 9 ways through, of which 1 had its minima relaxed in DFT. The minima and tops given here were then relaxed in r²SCAN+rVV10, with every atom free and the cell fixed, the tops by a climbing elastic band. The atom was also dropped on any of the usual sites that those lacked in r²SCAN+rVV10 itself. The path is the lowest over all those hops, which may be joined through copies by symmetry. Hops that looked far lower than the highest weren't climbed. No path was tried on which the atom stays behind in place of one of the sheet's, so a lower route may exist.", "lab_check": "The barriers are unchecked, as we found no measured one for a metal's passage through a known opening. Against related measurements, mostly on supported sheets or bulk crystals, r²SCAN+rVV10 missed two of our marks. Taking a top under the free atom's energy plus 0.3 eV as passable, it gave 4 of 5 reported outcomes (3 of them inferred with DFT's help), but not the only one that was blocked, Au at bilayer silica. For K on graphene it gave a binding 46% (0.46 eV) stronger, and a height just over 7% lower, than those on graphite, against marks of 25% and 7%. It met our marks on 6 bond lengths in graphene's holes (1.2% off on average; 4 are EXAFS fits of N-doped carbon powders) and on adatoms' sites and magnetism (5 of 6 right, but not Co's site).", "known_errors": "The search can miss a lower path or minimum. A second one, with other random starts and twice the effort, moved 5 of 58 random cases' barriers by over 0.1 eV: one down by 0.4 eV (53%), and four up by 8 to 14%. Another learned potential led DFT to a barrier over 0.1 eV lower in 2 of 27 (by 4 to 5%), and to such a deeper minimum in 1 of 28 (by 7% of its binding). Cells about twice as large moved 10 barriers by 0.05 eV on average (1.5% of their mean, but 45% of the smallest), and their binding energies by up to 7%, though the cases that depend most on the k-mesh weren't among them. In 4 cases VASP, on the same structures, differed by up to 0.02 eV in the barrier (at most 8%) and up to 0.13 eV in the binding energy (29% of that one).", "definitions": "A minimum counts if the guest has pulled none of the sheet's atoms from its place, or else only where no other was found. A landing is the lowest such one that an atom dropped from that side relaxed into, which can lie within the sheet, or at which the proposed paths stopped at over 2.2 Å from the middle on that side, if the way from there has the same top. A barrier is the path's top over that landing, so it leaves out the energy to get away again afterwards. The binding energy is the free atom's and the empty sheet's, less that of the deepest minimum that counts, which needn't lie on the path. A height is over the sheet's middle plane, as that lies about the atom. The solid metal is rhombohedral Bi.", "empty_sheet": {"cell": "W27Se54", "unstrained_lattice_constant_A": 3.299, "faces_are_alike": true, "widest_straight_channel_radius_to_the_nuclei_A": 1.9, "cell_moment_muB": {"r²SCAN+rVV10": 0.0, "HSE06+rVV10": 0.0, "rev-vdW-DF2": 0.0, "RPBE": 0.0}, "highest_filled_and_lowest_empty_level_from_the_upper_vacuum_eV": {"r²SCAN+rVV10": [-5.34, -3.64], "HSE06+rVV10": [-5.56, -3.5]}}, "free_atom_moment_muB": {"r²SCAN+rVV10": 3.0, "HSE06+rVV10": 3.0, "rev-vdW-DF2": 3.0, "RPBE": 3.0}, "outcome": "In r²SCAN+rVV10 the cell's moment is 3 μB at the upper landing and 1 at the top, so the barrier assumes that the spin changes freely on the way.", "energies": {"barrier_from_above_eV": {"r²SCAN+rVV10": 6.73, "HSE06+rVV10": 6.24, "rev-vdW-DF2": 6.29, "RPBE": 7.09}, "binding_energy_eV": {"r²SCAN+rVV10": 0.29, "HSE06+rVV10": 0.34, "rev-vdW-DF2": 0.33, "RPBE": -0.06}, "top_over_the_free_atom_eV": {"r²SCAN+rVV10": 6.44, "HSE06+rVV10": 5.9, "rev-vdW-DF2": 5.96, "RPBE": 7.15}, "deepest_minimum_over_the_solid_metal_eV": {"r²SCAN+rVV10": 2.26}, "top_over_the_solid_metal_eV": {"r²SCAN+rVV10": 8.99}}, "agreement": {"barrier_from_above": "The 4 functionals span 0.85 eV (13% of r²SCAN+rVV10's value), and agree on the sign.", "binding_energy": "The 4 functionals span 0.40 eV (138% of r²SCAN+rVV10's value), and differ in sign.", "top_over_the_free_atom": "The 4 functionals span 1.25 eV (19% of r²SCAN+rVV10's value), and agree on the sign."}, "rates": {"about": "log₁₀ of the passages a second of an atom at the upper landing, by Arrhenius's law with an assumed, and not calculated, attempt frequency of 10¹³ per second. It leaves out getting away on the far side, and the atom's leaving by easier ways.", "at_100_C": {"r²SCAN+rVV10": -77.9, "HSE06+rVV10": -71.3, "rev-vdW-DF2": -72.0, "RPBE": -82.8, "spread_in_decades": 11.5}, "at_400_C": {"r²SCAN+rVV10": -37.4, "HSE06+rVV10": -33.7, "rev-vdW-DF2": -34.1, "RPBE": -40.1, "spread_in_decades": 6.4}}, "landing_from_above": {"height_A": 4.82, "nearest_neighbours_A": {"Se": [3.69, 3.69, 3.7]}, "guest_hirshfeld_moment_muB": 2.66, "guest_bader_charge_e": 0.08, "largest_move_of_a_sheet_atom_A": 0.01, "cell_moment_muB": {"r²SCAN+rVV10": 3.0, "HSE06+rVV10": 3.0, "rev-vdW-DF2": 3.0, "RPBE": 3.0}, "highest_filled_and_lowest_empty_level_from_the_upper_vacuum_eV": {"r²SCAN+rVV10": [-5.15, -3.63], "HSE06+rVV10": [-5.36, -3.48]}}, "top_of_the_path": {"height_A": 1.39, "nearest_neighbours_A": {"Se": [2.54, 2.64], "W": [2.69, 2.96, 3.29]}, "guest_hirshfeld_moment_muB": 0.2, "guest_bader_charge_e": 0.51, "sheet_bonds_opened": ["Se–W from 2.53 to 4.93 Å", "Se–W from 2.53 to 3.77 Å"], "sheet_bonds_made": ["Se–W from 4.16 to 2.63 Å", "Se–W from 4.16 to 2.81 Å"], "largest_move_of_a_sheet_atom_A": 1.52, "cell_moment_muB": {"r²SCAN+rVV10": 1.0, "HSE06+rVV10": 1.0, "rev-vdW-DF2": 1.0, "RPBE": 1.0}, "highest_filled_and_lowest_empty_level_from_the_upper_vacuum_eV": {"r²SCAN+rVV10": [-4.49, -4.3], "HSE06+rVV10": [-4.65, -4.2]}, "energy_of_bending_the_sheet_alone_eV": 7.91}, "path": {"about": "From above to below, in r²SCAN+rVV10, without the finer mesh. Energies count from the landing from above, and the images' include the smearing's entropy.", "steps": [{"minimum_eV": 0.0, "height_A": 4.82, "nearest_neighbours_A": {"Se": [3.69, 3.69, 3.7]}}, {"hop": "climbed", "top_eV": 6.71, "images_height_A": [4.82, 4.9, 3.93, 3.03, 2.3, 1.39, 0.65, 0.28, -0.0], "images_eV": [0.0, 0.01, 1.32, 2.58, 5.24, 6.71, 6.17, 5.58, 5.39], "images_cell_moment_muB": [3.0, 3.0, 3.0, 1.0, 1.0, 1.0, 1.0, 1.0, 1.0]}, {"minimum_eV": 5.39, "height_A": -0.0, "nearest_neighbours_A": {"W": [2.58, 2.72, 2.74], "Se": [2.62, 2.62]}}, {"hop": "climbed", "top_eV": 6.71, "images_height_A": [-0.0, -0.44, -1.39, -2.32, -2.77, -3.65, -4.51, -4.92, -4.82], "images_eV": [5.39, 5.79, 6.71, 5.27, 3.15, 2.15, 0.12, 0.01, 0.0], "images_cell_moment_muB": [1.0, 1.0, 1.0, 1.0, 1.0, 3.0, 3.0, 3.0, 3.0]}, {"minimum_eV": 0.0, "height_A": -4.82, "nearest_neighbours_A": {"Se": [3.69, 3.69, 3.7]}}]}, "structures": {"about": "Cartesian positions in Å, from r²SCAN+rVV10, of the guest and of 24 of the sheet's atoms about its way.", "cell": [[14.846, 8.572, 0.0], [-14.846, 8.572, 0.0], [0.0, 0.0, 17.0]], "empty": ["W 3.30 1.90 0.00", "Se -3.30 3.81 1.67", "Se -3.30 3.81 -1.67", "W 0.00 1.90 0.00", "Se 1.65 0.95 1.67", "Se 1.65 0.95 -1.67", "W -1.65 4.76 0.00", "Se 0.00 3.81 1.67", "Se 0.00 3.81 -1.67", "W 1.65 4.76 0.00", "Se 3.30 3.81 1.67", "Se 3.30 3.81 -1.67", "W 0.00 -3.81 0.00", "W -1.65 -0.95 0.00", "Se 0.00 -1.90 1.67", "Se 0.00 -1.90 -1.67", "W 1.65 -0.95 0.00", "Se 3.30 -1.90 1.67", "Se 3.30 -1.90 -1.67", "Se -3.30 -1.90 1.67", "Se -3.30 -1.90 -1.67", "W -3.30 1.90 0.00", "Se -1.65 0.95 1.67", "Se -1.65 0.95 -1.67"], "landing_from_above": ["Bi -0.01 0.01 4.83", "W 3.30 1.91 0.00", "Se -3.30 3.81 1.67", "Se -3.30 3.81 -1.67", "W 0.00 1.90 0.00", "Se 1.65 0.95 1.67", "Se 1.65 0.95 -1.67", "W -1.65 4.76 0.00", "Se 0.00 3.81 1.67", "Se 0.00 3.81 -1.66", "W 1.65 4.76 0.00", "Se 3.30 3.81 1.67", "Se 3.30 3.81 -1.67", "W 0.00 -3.81 0.00", "W -1.65 -0.95 0.00", "Se 0.00 -1.91 1.67", "Se 0.00 -1.90 -1.67", "W 1.65 -0.95 0.00", "Se 3.30 -1.90 1.67", "Se 3.30 -1.90 -1.66", "Se -3.30 -1.90 1.67", "Se -3.30 -1.90 -1.66", "W -3.30 1.91 0.00", "Se -1.65 0.95 1.67", "Se -1.65 0.95 -1.67"], "top_of_the_path": ["Bi -0.24 1.05 1.67", "W 3.68 1.71 -0.02", "Se -3.35 3.87 1.75", "Se -3.26 3.71 -1.54", "W 1.31 2.65 0.18", "Se 2.37 0.75 1.97", "Se 1.73 0.82 -1.46", "W -1.69 4.87 0.08", "Se 0.05 4.20 1.80", "Se -0.02 3.88 -1.55", "W 1.60 5.18 -0.02", "Se 3.23 3.80 1.56", "Se 3.17 3.75 -1.63", "W -0.03 -3.81 0.10", "W -1.85 -1.05 0.34", "Se 0.01 -2.04 1.89", "Se -0.06 -1.79 -1.37", "W 1.80 -1.08 0.22", "Se 3.52 -2.05 1.74", "Se 3.29 -1.92 -1.63", "Se -3.57 -2.12 1.79", "Se -3.30 -1.88 -1.55", "W -3.55 1.87 0.21", "Se -2.68 0.66 2.29", "Se -1.74 0.92 -1.19"]}, "run_times": ["relaxation with r²SCAN+rVV10 in our DFT code (3 atoms): 8 s on 8 vCPUs (AMD EPYC).", "starting structures, relaxed by the learned potential PET-MAD-S 1.6 (81 atoms): 38 s on 4 vCPUs (AMD EPYC).", "r²SCAN+rVV10 relaxations in our DFT code, with searches for lower electronic states, 10 runs (81 to 82 atoms): 138 to 772 s each on 16 vCPUs (AMD EPYC).", "a search for resting places and paths, by the learned potential PET-MAD-S 1.6 (82 atoms): 1,146 s on 8 vCPUs (AMD EPYC).", "r²SCAN+rVV10 climbing elastic band in our DFT code, with a search for lower electronic states at its top, 2 runs (82 atoms): 3,091 to 3,612 s each on 16 vCPUs (AMD EPYC).", "single points in our DFT code, with searches for lower electronic states, by r²SCAN+rVV10, rev-vdW-DF2, RPBE, 4 runs (1 to 82 atoms): 51 to 1,781 s each on 16 vCPUs (AMD EPYC, Intel Xeon).", "HSE06+rVV10 single point in our DFT code, started from r²SCAN+rVV10's, with searches for lower electronic states, 3 runs (1 to 82 atoms): 17 to 73 s each on one H200.", "single points in our DFT code, with searches for lower electronic states, by r²SCAN+rVV10 (81 atoms): 307 s on 16 vCPUs (AMD EPYC).", "HSE06+rVV10 single point in our DFT code, started from r²SCAN+rVV10's, with searches for lower electronic states (81 atoms): 42 s on one H100.", "r²SCAN+rVV10 relaxation of the solid metal in our DFT code (2 atoms): 22 s on 8 vCPUs (AMD EPYC)."]}